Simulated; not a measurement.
{"material": "A free film of wurtzite (P6₃mc) AlN with (0001) faces, 2 layers of cations thick, in a 2×2 cell, at its crystal's own lattice, with 3 × (OH⁻ added on the polarisation's positive face and H⁺ added on its negative one) in the cell", "series": ["A free film of wurtzite (P6₃mc) AlN with (0001) faces, 2 layers of cations thick, in a 2×2 cell, at its crystal's own lattice. What changes is what cancels the polarisation's bound charge.", "A free film of a compound in the phase wurtzite (P6₃mc) with (0001) faces, 2 layers of cations thick, in a 2×2 cell, at its crystal's own lattice, with 3 × (OH⁻ added on the polarisation's positive face and H⁺ added on its negative one) in the cell. What changes is the compound.", "A free film of wurtzite (P6₃mc) AlN with (0001) faces, in a 2×2 cell, at its crystal's own lattice, with 3 × (OH⁻ added on the polarisation's positive face and H⁺ added on its negative one) in the cell. What changes is the thickness."], "method": "Plane-wave PAW DFT in VASP 6.6.1, with static nuclei and a 600 eV cutoff, on a neutral periodic film of Al8N8H6O3 with 14 Å of vacuum and a dipole correction. It was cut from the crystal's r²SCAN+rVV10 structure (indexed on a cell of 3.102, 3.102 and 4.970 Å at 90.0°, 90.0° and 120.0°), with a face of 6.203 × 6.203 Å at 60.0°. Energies are on a 3×3 k-mesh. Levels are on a 2×2 one with Γ, which can miss a band's edge, and so are HSE06's energies, as differences from r²SCAN+rVV10's. One-shot HSE06 is HSE06's energy and levels on r²SCAN+rVV10's orbitals, without self-consistency. There is no vibrational energy, substrate or electrode. The learned potential PET-MAD, with an electrostatic term of ours, relaxed 1171 arrangements of a face on 1 cut of the crystal, with the inside held, and then 30 whole films. It also relaxed 4 starts made from the forms that like films take at another thickness or strain, in a smaller cell or in a like compound. This film comes from such a start. With steps from PET-MAD, r²SCAN+rVV10 relaxed 6 structures, and this is the lowest that keeps the phase. The others ended +0.00, -0.97, -1.03, -1.11 and -1.28 eV from it. No larger cell was searched, and no other phase unless this film or a like one fell into it. Its cations were cut only as they can be in the face's smallest cell. Every atom was free, with no symmetry. The other functionals' values are single points on that structure and on its crystal's. By our own marks, a film keeps its phase if at most a twentieth of its middle layers' bonds break, as few are new, and as vectors they lie within 0.28 Å of the crystal's on average. A bond that moves by over 1.2 Å counts as broken.", "known_errors": ["We have no measured energy for this sort of ending.", "The crystals' ionisation energies in HSE06, one-shot or self-consistent, against 9 from photoemission on oxides and GaN: 7% off on average (our mark is 10%), and 3 are too large in size; the changes between them are 71% off (mark 50%), and 24 of 27 go the right way. This missed our marks.", "A search with twice the effort, from another seed, found a lower form, by over 0.02 J/m², in 3 of 34 films with an ending or moved ions that keep their phase. The largest gain was 0.09 J/m², or 8% of their mean surface energy.", "The records give the forms so found, but a film with no such start may have missed as much.", "With hydrogen on the faces, the levels depend on which of several nearly tied arrangements is lowest. In 33 of our first 94 watered films with several forms, those within 0.1 eV of each other differed by over 0.5 eV in the vacuum's step, and by up to 1.9 eV, or 30% of an ionisation energy.", "In PBEsol, Quantum ESPRESSO's energies for each area differ from VASP's by 1.1% on average, in 82 of our bare films.", "On average over the 39 of our bare AlN films that had both, one-shot HSE06 differs from self-consistent HSE06 by 0.2% in the energy for each area, +0.12 eV (+1.9%) in the ionisation energy and +0.01 eV (+0.3%) in the gap."], "doubts": ["Some of these results are doubtful; see the notes after them."], "thickness_at_the_crystal's_density_nm": 0.5, "r²SCAN+rVV10_phase": "Of the 16 bonds that its middle has as cut, it has broken 0, and it has made 0 new. As vectors they lie 0.16 Å from the crystal's. The coordination there is 3.9. So it keeps its phase. It is only metastable, as another film that was found lies 1.28 eV a cell (160 meV per cation) lower in r²SCAN+rVV10, at the same lattice. Of the 16 bonds that that one's middle has as cut, it has broken 1, and it has made 0 new. As vectors they lie 0.41 Å from the crystal's. The coordination there is 4.2. So it has left its phase, as it was cut.", "energies": {"about": "The film's energy over that of its crystal and the gases, for the area of its two faces, so it's their mean. The cell takes up 3 H2O, as free molecules at 0 K.", "surface_energy_J_per_m2": {"r²SCAN+rVV10": 0.144, "r²SCAN": 0.049, "PBEsol": 0.068, "LDA": -0.046, "one-shot HSE06": 0.111, "HSE06": 0.106}, "the_compound's_usual_phase": "wurtzite (P6₃mc)", "the_film's_energy_over_that_phase's_crystal_and_the_gases_meV_per_cation": {"r²SCAN+rVV10": 74.8, "r²SCAN": 25.3, "PBEsol": 35.2, "LDA": -23.9, "one-shot HSE06": 57.6, "HSE06": 55.2}, "energy_of_the_change_from_the_bare_film_eV": {"for": "each pair of charges", "r²SCAN+rVV10": -2.025, "r²SCAN": -1.909, "PBEsol": -1.871, "LDA": -2.117, "one-shot HSE06": -1.698, "HSE06": -1.701, "methods_agree_on_the_sign": "yes"}}, "r²SCAN+rVV10_stress": {"about": "The film's stress beyond its crystal's, as the mean of its two faces. It's positive where a face would shrink, and x is along the cell's first axis.", "surface_stress_N_per_m": {"xx": 0.24, "yy": 1.2, "xy": -1.05}}, "r²SCAN+rVV10_polarisation": {"the_crystal's_bound_charge_by_formal_charges": "2.84 e on each face of the cell (136 μC/cm²), positive on the top", "opposite_charge_of_the_moved_ions_e": 3, "cations'_mean_shift_against_the_anions_along_x_y_and_the_normal_A": {"in_the_crystal": [0.0, 0.0, 0.588], "in_the_film's_middle": [0.015, 0.007, 0.604]}, "about_that_shift": "The film's is only rough, and can be about 0.1 Å off. It's taken from the anions that are bonded to its middle cations, so it weighs them unevenly and takes in the next layers too."}, "levels_eV": {"the_top's_vacuum_over_the_bottom's": {"r²SCAN+rVV10": 2.13, "r²SCAN": 2.14, "PBEsol": 2.09, "LDA": 2.11, "HSE06": 2.22}, "about_the_edges": "Against the vacuum beside each face. The film's own edges are its last filled and first empty levels, wherever in the film they lie. The crystal's edges are those of the bulk, placed by the mean potential at the middle layers' cations, so they leave out surface states and confinement.", "the_film's_own_edges": {"r²SCAN+rVV10": {"top": {"ionisation_energy": 6.38, "electron_affinity": 3.02}, "bottom": {"ionisation_energy": 4.25, "electron_affinity": 0.9}, "gap": 3.35}, "one-shot HSE06": {"top": {"ionisation_energy": 6.96, "electron_affinity": 3.01}, "bottom": {"ionisation_energy": 4.83, "electron_affinity": 0.88}, "gap": 3.96}, "HSE06": {"top": {"ionisation_energy": 6.97, "electron_affinity": 3.08}, "bottom": {"ionisation_energy": 4.75, "electron_affinity": 0.86}, "gap": 3.89}}, "the_crystal's_edges": {"r²SCAN+rVV10": {"top": {"ionisation_energy": 6.97, "electron_affinity": 2.05}, "bottom": {"ionisation_energy": 4.84, "electron_affinity": -0.07}, "gap": 4.91}, "one-shot HSE06": {"top": {"ionisation_energy": 7.53, "electron_affinity": 1.93}, "bottom": {"ionisation_energy": 5.4, "electron_affinity": -0.19}, "gap": 5.6}, "HSE06": {"top": {"ionisation_energy": 7.54, "electron_affinity": 1.9}, "bottom": {"ionisation_energy": 5.32, "electron_affinity": -0.32}, "gap": 5.64}}}, "r²SCAN+rVV10_structure": {"about": "Coordinations are Hoppe's effective ones, with their weighted bond lengths. An anion's charge is Bader's, with its hydrogens'. A face's anions are those down to 1.2 Å under its outer layer of cations.", "space_group_within_0.05_A": "P1", "its_cut_leaves_two_like_faces": false, "the_crystal": {"coordination": 4.0, "bond_A": 1.888, "bader_charge_e": 2.42, "anions": ["8 N on 4 cations at 1.89 Å, -2.42 e"]}, "layers_of_cations_from_the_top": {"coordination": [3.9, 3.9], "bond_A": [1.879, 1.878], "bader_charge_e": [2.43, 2.41]}, "spacings_between_them_A": [2.494], "their_changes_from_the_crystal's_percent": [0.4], "each_face's_anions_and_any_foreign_ones_inside": {"top": ["4 N on 4 cations at 1.90 Å, -2.39 e", "2 OH on 1 cation at 1.76 Å, -0.82 e", "1 OH on 2 cations at 1.90 Å, -0.87 e"], "bottom": ["1 N on 3 cations at 1.81 Å, -2.36 e", "3 NH on 3 cations at 1.91 Å, -1.63 e"]}, "cell_A": [[6.203, 0.0, 0.0], [3.102, 5.372, 0.0], [0.0, 0.0, 20.5]], "fractional_positions": {"H": "0.0930 0.2592 0.6574; 0.5584 0.8151 0.6536; 0.5196 0.5103 0.6349; 0.6900 0.1441 0.3472; 0.1444 0.6863 0.3466; 0.1518 0.1523 0.3426", "O": "0.6795 0.6603 0.6335; 0.1834 0.1177 0.6294; 0.4370 0.4337 0.6099", "Al": "0.6703 0.6683 0.5469; 0.1963 0.6380 0.5463; 0.6387 0.1945 0.5462; 0.1604 0.1539 0.5450; 0.8334 0.8305 0.4300; 0.8286 0.3465 0.4249; 0.3498 0.8247 0.4240; 0.3300 0.3280 0.4190", "N": "0.8433 0.8420 0.5257; 0.8290 0.3327 0.5170; 0.3357 0.8247 0.5157; 0.3194 0.3188 0.5076; 0.6749 0.6706 0.4013; 0.6712 0.1647 0.3967; 0.1670 0.6684 0.3961; 0.1633 0.1604 0.3921"}}, "notes_on_the_results": {"doubts": ["Any faces with which it leaves its phase are passed over, so its faces needn't be those that it has at other thicknesses.", "Its polar shift is only rough, and can be off by up to 40% of the crystal's. It's taken from its middle cations' bonded anions alone, as the film is too thin or too rearranged for their whole cages.", "No barrier towards the lower film was calculated, so this one may only rest on a shoulder on the way there.", "The bare film leaves this phase, so the energy of the change from it includes that, and is only rough. "]}, "run_times": ["a crystal's r²SCAN+rVV10 relaxation in VASP, with steps from PET-MAD, 4 runs (2 to 4 atoms): 84 to 162 s each on 8 vCPUs (AMD EPYC).", "a search of the faces with the learned potential PET-MAD, 5 runs (4 to 25 atoms): 165 to 376 s each on 16 vCPUs (AMD EPYC, Intel Xeon).", "a film's r²SCAN+rVV10 relaxation in VASP, with steps from PET-MAD, 6 runs (25 atoms): 221 to 517 s each on 16 vCPUs (AMD EPYC, Intel Xeon).", "relaxations with the learned potential PET-MAD, 3 runs (4 to 25 atoms): 31 to 37 s each on 8 vCPUs (AMD EPYC).", "a film's single points in VASP, in r²SCAN+rVV10, r²SCAN, PBEsol and the LDA, with Bader's charges by critic2 (25 atoms): 670 s on 16 vCPUs (Intel Xeon).", "a film's one-shot HSE06 single point in VASP, after one in r²SCAN+rVV10 (25 atoms): 228 s on 16 vCPUs (Intel Xeon).", "a film's HSE06 single point in VASP, after one in r²SCAN+rVV10 (25 atoms): 369 s on 16 vCPUs (AMD EPYC).", "a crystal's single points in VASP, in r²SCAN+rVV10, r²SCAN, PBEsol and the LDA, with Bader's charges by critic2, 3 runs (4 to 16 atoms): 78 to 229 s each on 8 vCPUs (AMD EPYC).", "a crystal's one-shot HSE06 single point in VASP, after one in r²SCAN+rVV10, 3 runs (4 to 16 atoms): 40 to 93 s each on 8 vCPUs (AMD EPYC).", "a crystal's HSE06 single point in VASP, after one in r²SCAN+rVV10 (16 atoms): 180 s on 32 vCPUs (AMD EPYC).", "a crystal's HSE06 single point in VASP, after one in r²SCAN+rVV10, 2 runs (4 atoms): 76 to 232 s each on 16 vCPUs (AMD EPYC, Intel Xeon).", "a film's r²SCAN+rVV10 relaxation in VASP, with steps from PET-MAD, 4 runs (4 atoms): 139 to 697 s each on 8 vCPUs (AMD EPYC, Intel Xeon).", "a film's single points in VASP, in r²SCAN+rVV10, r²SCAN, PBEsol and the LDA, with Bader's charges by critic2 (4 atoms): 154 s on 8 vCPUs (AMD EPYC).", "a film's one-shot HSE06 single point in VASP, after one in r²SCAN+rVV10 (4 atoms): 56 s on 8 vCPUs (AMD EPYC).", "a film's HSE06 single point in VASP, after one in r²SCAN+rVV10 (4 atoms): 77 s on 8 vCPUs (AMD EPYC).", "a crystal's r²SCAN+rVV10 relaxation in VASP, with steps from PET-MAD (8 atoms): 309 s on 16 vCPUs (AMD EPYC).", "a molecule's r²SCAN+rVV10 relaxation in VASP, and its single points in the other functionals (3 atoms): 457 s on 16 vCPUs (AMD EPYC)."]}